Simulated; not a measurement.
{"formula": "CeCuGa3", "space_group": "I4mm", "property": "altermagnetism and spin splitting", "method": {"name": "r²SCAN", "program": "dft", "known_error": "Its classing of a given order agreed with a second analysis for all 137 antiferromagnets in our tests, so it is as sure as the calculated order and structure."}, "notes": ["In the calculated order, spins are opposed in half of the Ce–Ce pairs at 4.24 Å and in half at 5.97 Å. The real crystal's pattern can be another.", "The remaining notes are on the crystal's structure and ground state.", "r²SCAN leaves the 4f electron of trivalent Ce at the Fermi level, which can make an insulator a metal. A partly filled 4f shell has several states in r²SCAN, and a calculation can end in one that is up to 0.1 eV per atom above the lowest.", "r²SCAN can give a metal moments that are too large, or that the real one lacks, and can choose the wrong order."], "caution": "The crystal's structure or ground state is in some doubt; see the notes after the results.", "values": {"is_altermagnet": false, "largest_spin_moment_within_a_sphere_μB": 0.95}, "structure": {"cell": {"a": 4.245, "c": 10.329}, "sites": [["Ce", "2a", 0, 0, 0], ["Cu", "2a", 0, 0, 0.3621], ["Ga", "2a", 0, 0, 0.5922], ["Ga", "4b", 0, 0.5, 0.247]], "relaxed_in": "r²SCAN", "starting_structure": "a measured one from the Crystallography Open Database"}, "ground_state": {"method": "r²SCAN", "program": "dft", "energy_above_hull_meV_per_atom": 0, "magnetic_order": "antiferromagnetic", "kind_of_order_is_decided_in_this_method": false}, "notes_on_the_results": {"notes": ["It isn't an altermagnet, since a translation takes one spin's atoms to the other's, which makes the two spins' bands the same at every k-point. None of the orders that were searched is one.", "The remaining notes are on the crystal's structure and ground state.", "Learned potentials relaxed some other structures of this formula and put them higher, and DFT didn't calculate them, so one may still be lower.", "The magnetic order is undecided, since the lowest states are too close to rank with confidence.", "In its magnetic order, a distortion strains the crystal by up to 0.2% and shifts atoms by up to 0.01 Å, which is averaged out in the structure that is given."]}}